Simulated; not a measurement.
{"formula": "La3BiO3", "space_group": "C2/m", "property": "surface energy and band edges", "of": {"face": "(1 0 -2)", "termination": "2 O, with O at 0.17 Å beneath it as cut"}, "method": {"name": "r²SCAN on a slab, with HSE06 for the band edges that are marked so", "program": "dft", "known_error": "In our tests on ten faces, ionisation energies were on average 0.4 eV off in HSE06 and 0.8 in r²SCAN, and up to 1.1 and 1.7 too low (MgO), and seven faces' affinities 0.3 and 0.4 eV off on average, and up to 0.9 and 1.2; the surface energy is untested."}, "notes": ["The band edges given are the crystal's own.", "The surface stress is rough: in our test on one face of a metal, it went from 0.8 to 1.9 N/m with the mesh and the thickness.", "The cut breaks 7.9 La–Bi (3.40 to 3.62 Å) and 5.9 La–O (2.34 to 2.71 Å) bonds per nm², for the two new faces together.", "The slab is bare and stoichiometric. A learned potential (PET-OMat) chose its cut and starting positions, from which r²SCAN relaxed it, with its middle held. A reconstruction may have been missed.", "The remaining notes are on the crystal's structure and ground state.", "With spin–orbit coupling a gap in r²SCAN is usually too narrow, so it needn't be nearer the real one than the gap without."], "caution": "Some of these results are doubtful; see the notes after them.", "structure": {"cell": {"a": 13.943, "b": 4.163, "c": 12.409, "beta": 118.79}, "sites": [["La", "4i", 0.1207, 0, 0.4427], ["La", "4i", 0.1285, 0, 0.9021], ["La", "4i", 0.3492, 0, 0.7954], ["Bi", "4i", 0.3768, 0, 0.3171], ["O", "4i", 0.0631, 0, 0.2009], ["O", "4i", 0.3105, 0, 0.5898], ["O", "4i", 0.341, 0, 0.9888]], "relaxed_in": "r²SCAN", "starting_structure": "a guess, made by putting other elements into another crystal's structure, and relaxing or resizing it with learned potentials", "slab": {"atoms": 84, "thickness_A": 18.6, "surface_cell": {"a": 4.16, "b": 24.46, "gamma": 90.0}}}, "values": {"surface_energy_J_per_m2": 0.72, "ionisation_energy_eV": 2.98, "electron_affinity_eV": 2.16, "ionisation_energy_hse06_eV": 3.06, "electron_affinity_hse06_eV": 1.99, "work_function_eV": 2.91, "gap_at_face_eV": 0.0, "tensile_surface_stress_averaged_over_directions_N_per_m": 1.1, "outer_atoms_move_out_from_slab_middle_A": {"O": {"least": -0.19, "greatest": -0.02}}}, "ground_state": {"method": "r²SCAN", "program": "dft", "energy_above_hull_meV_per_atom": 0, "magnetic_order": "none"}, "notes_on_the_results": {"notes": ["The face has states of its own at the Fermi level. Moments or a larger reconstruction could open a gap and lower the energy.", "HSE06 was run on a mesh that is coarse for a slab with no gap, so its band edges are less sure.", "The final run, on a finer mesh than the relaxation's, leaves forces of up to 0.10 eV/Å, so the moves are rough.", "The values leave out spin–orbit coupling, which takes the crystal's gap from 0.83 to 0.68 eV, and can move both band edges.", "The remaining notes are on the crystal's structure and ground state.", "At its size, the gap in r²SCAN is typically 20 to 40% too narrow, by our tests, and can be under half the real one."]}, "run_times": {"this_property": ["The learned potential PET-OMat, first guess at the structure, which DFT may not use (14 atoms): 15 s on 4 vCPUs (AMD EPYC).", "The learned potential PET-OMat, screening and relaxations of candidate slabs, 3 runs (at most 128 atoms): from 56 s (1 face) to 5.2 min (16 faces) on 16 vCPUs, summing to 7.2 min.", "r²SCAN relaxation in a fixed cell, 8 runs (cell with vacuum): from 40 s (28 atoms, 12 k-points, 7 steps) to 5.9 min (112 atoms, 9 k-points, 8 steps) on 16 vCPUs (AMD EPYC), summing to 18 min.", "r²SCAN single point, 10 runs: from 20 s (28 atoms, 21 k-points, cell with vacuum) to 6.3 min (112 atoms, 25 k-points, cell with vacuum) on 16 vCPUs (AMD EPYC), summing to 20 min.", "r²SCAN single point, 2 runs: 37 s (14 atoms, 126 k-points) and 44 s (28 atoms, 8 k-points, cell with vacuum) on 4 vCPUs (AMD EPYC).", "r²SCAN single point with band energies, 2 runs (cell with vacuum): 56 s (42 atoms, 21 k-points, bands at 21 k-points) and 8.1 min (112 atoms, 25 k-points, bands at 14 k-points) on 16 vCPUs (AMD EPYC).", "r²SCAN single point with band energies, 2 runs (14 atoms, bands at 1 k-point): 18 s (81 k-points) and 19 s (54 k-points) on 4 vCPUs (AMD EPYC).", "HSE06 single point with band energies (14 atoms, 54 k-points, bands at 3 k-points): 46 s on 16 vCPUs (AMD EPYC).", "HSE06 single point, 2 runs (cell with vacuum): 29 min (28 atoms, 8 k-points) and 90 min (56 atoms, 5 k-points) on 16 vCPUs (AMD EPYC).", "HSE06 single point (70 atoms, 4 k-points, cell with vacuum): 3.8 h on 32 vCPUs (Intel Xeon).", "Together these used 168 vCPU-hours.", "These runs were for 3 cuts of its faces together."]}}